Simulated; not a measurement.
{"formula": "Ag3Sn", "space_group": "Pm-3m", "property": "plasma frequency and Fermi velocity", "method": {"name": "r²SCAN", "program": "The DFT code and BoltzTraP2 26.3.1", "known_error": "In our tests on 28 metals, its plasma frequencies missed the measured ones by 13% in the median and were mostly too high, most of all in the magnets Fe and FeSn, at 1.7 and 2.6 times the measured."}, "notes": ["BoltzTraP2 interpolated the bands from 110 irreducible k-points. The sums over the Fermi surface are at 300 K, without spin–orbit coupling. The plasma frequency is Drude's, unscreened. All electrons are taken to have one mean free path λ, which isn't calculated. Correlations that make electrons heavier are left out.", "The remaining notes are on the crystal's structure and ground state.", "r²SCAN puts grey tin, the reference for Sn, about 0.1 eV per atom too far below white tin, the metal (against the real difference in Mehl et al., arXiv:2010.07168). So a metal's formation energy can be about 0.1 eV too high for each Sn atom, as our fit to measured intermetallics also finds, with a wide scatter. That changes its energy above the hull only where elemental Sn is a competing phase."], "caution": "The crystal's structure or ground state is in some doubt; see the notes after the results.", "structure": {"cell": {"a": 4.227}, "sites": [["Ag", "3c", 0, 0.5, 0.5], ["Sn", "1a", 0, 0, 0]], "relaxed_in": "r²SCAN", "starting_structure": "a calculated one from the Alexandria database"}, "values": {"plasma_frequency_eV": 8.16, "rms_fermi_velocity_1e5_m_per_s": 12.7, "resistivity_times_mean_free_path_1e-16_ohm_m2": 9.57}, "ground_state": {"method": "r²SCAN", "program": "dft", "energy_above_hull_meV_per_atom": 43, "magnetic_order": "none"}, "notes_on_the_results": {"notes": ["On their own k-mesh, these sums have 0.30 states per eV and atom at the Fermi level.", "The remaining notes are on the crystal's structure and ground state.", "Another structure of this formula, one built by analogy in space group Cmcm, lies 25 meV per atom below the crystal.", "Another structure of this formula, a measured one (COD 9011118) in space group Pmmn, lies 23 meV per atom below the crystal."]}, "run_times": {"this_property": ["r²SCAN single point with band energies, 3 runs (4 atoms, 9×9×9 k-mesh): from 7 s (bands at 110 k-points) to 14 s (bands at 320 k-points) on 4 vCPUs (AMD EPYC), summing to 29 s.", "BoltzTraP2, band interpolation and Boltzmann transport, 2 runs (4 atoms, 3 bands): 7 s (110 irreducible k-points) and 8 s (56 irreducible k-points) on 4 vCPUs (AMD EPYC).", "Together these used 2.9 vCPU-minutes."]}}